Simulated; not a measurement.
{"formula": "La3NbO4Se2F2", "space_group": "Pnma", "property": "dielectric response", "method": {"name": "r²SCAN perturbation theory, at 0 K", "program": "dft", "known_error": "In our tests against measurements, in r²SCAN, electronic permittivities over 5, in transition metals' compounds, were typically 16% too high (12 crystals)."}, "notes": ["The indices and the reflectance, at normal incidence, hold well below the gap and above the vibrations, and the polarisability is by Clausius and Mossotti's relation. A single permittivity is a mean over directions, and the single index and the reflectance follow from the mean electronic permittivity. The principal indices are listed lowest first, and the birefringence is their spread.", "Tensors have x along a and y in the plane of a and b, and a Born tensor is that of the atom at its site's listed position, with a row for each direction of the field. An element's sites are numbered in the structure's order.", "The listed frequencies are harmonic, at Γ and transverse, with each degenerate set given once, and a negative one is imaginary. Stability away from Γ wasn't calculated.", "The remaining notes are on the crystal's structure and ground state.", "The gap in r²SCAN is typically 20 to 30% too narrow, by our tests."], "values": {"static_permittivity": null, "electronic_permittivity": 5.36, "ionic_permittivity": null, "refractive_index": 2.32, "principal_refractive_indices": [2.265, 2.315, 2.366], "birefringence": 0.101, "reflectance_below_the_gap": 0.157, "electronic_polarisability_Å3_per_formula_unit": 29.2, "static_permittivity_tensor": null, "electronic_permittivity_tensor": [[5.36, 0, 0], [0, 5.6, 0], [0, 0, 5.13]], "born_charges_e": [{"site": "La1", "mean": 4.62, "tensor": [[5.31, 0, 0.2], [0, 4.27, 0], [-0.34, 0, 4.27]]}, {"site": "La2", "mean": 4.28, "tensor": [[4.24, 0, 0.04], [0, 4.36, 0], [0.57, 0, 4.23]]}, {"site": "La3", "mean": 4.02, "tensor": [[3.67, 0, -0.06], [0, 4.36, 0], [0.04, 0, 4.02]]}, {"site": "Nb", "mean": 6.52, "tensor": [[6.2, 0, -0.65], [0, 7.3, 0], [-0.79, 0, 6.06]]}, {"site": "O1", "mean": -2.64, "tensor": [[-2.97, 0, -0.59], [0, -2.03, 0], [-0.94, 0, -2.91]]}, {"site": "O2", "mean": -2.89, "tensor": [[-3.19, 0, -0.38], [0, -2.34, 0], [-0.47, 0, -3.14]]}, {"site": "O3", "mean": -2.83, "tensor": [[-3.54, 0, 1.96], [0, -2.06, 0], [2.42, 0, -2.88]]}, {"site": "O4", "mean": -3.07, "tensor": [[-1.64, 0, -0.3], [0, -5.76, 0], [-0.29, 0, -1.8]]}, {"site": "Se1", "mean": -2.31, "tensor": [[-2.29, 0, 0.12], [0, -2.41, 0], [0.11, 0, -2.23]]}, {"site": "Se2", "mean": -2.3, "tensor": [[-2.5, 0, -0.32], [0, -2.48, 0], [-0.31, 0, -1.92]]}, {"site": "F1", "mean": -1.7, "tensor": [[-1.29, 0, 0.37], [0, -1.79, 0], [0.22, 0, -2.03]]}, {"site": "F2", "mean": -1.69, "tensor": [[-1.98, 0, -0.46], [0, -1.41, 0], [-0.15, 0, -1.68]]}], "infrared_active_frequencies_cm-1": [-37, 43, 61, 74, 80, 89, 92, 99, 102, 112, 115, 118, 119, 126, 135, 135, 136, 137, 143, 149, 155, 158, 161, 171, 174, 177, 189, 190, 201, 202, 207, 230, 249, 251, 253, 264, 275, 278, 288, 292, 323, 339, 341, 347, 366, 375, 379, 386, 409, 425, 484, 533, 547, 637, 703, 795, 807], "permittivity_that_each_adds": null, "other_optical_frequencies_cm-1": [-34, -18, -18, 42, 54, 59, 67, 68, 77, 78, 78, 82, 85, 88, 91, 92, 99, 100, 102, 104, 117, 120, 120, 123, 123, 124, 133, 134, 137, 142, 143, 144, 145, 147, 152, 155, 162, 169, 170, 181, 184, 188, 194, 194, 198, 206, 213, 218, 230, 239, 244, 253, 266, 266, 270, 276, 278, 281, 292, 301, 306, 311, 313, 323, 337, 340, 347, 358, 358, 366, 378, 384, 390, 399, 418, 483, 484, 485, 531, 584, 637, 706, 795, 843], "highest_polar_longitudinal_frequency_cm-1": 841}, "structure": {"cell": {"a": 11.357, "b": 4.006, "c": 18.173}, "sites": [["La", "4c", 0.004, 0.25, 0.1067], ["La", "4c", 0.0656, 0.25, 0.6987], ["La", "4c", 0.2938, 0.25, 0.9679], ["Nb", "4c", 0.1938, 0.25, 0.3046], ["O", "4c", 0.0547, 0.25, 0.2458], ["O", "4c", 0.282, 0.25, 0.3999], ["O", "4c", 0.3153, 0.25, 0.2398], ["O", "4c", 0.3277, 0.25, 0.8203], ["Se", "4c", 0.007, 0.25, 0.42], ["Se", "4c", 0.2851, 0.25, 0.5915], ["F", "4c", 0.0618, 0.25, 0.8314], ["F", "4c", 0.0692, 0.25, 0.9732]], "relaxed_in": "r²SCAN", "starting_structure": "a calculated one from the Materials Project"}, "ground_state": {"method": "r²SCAN", "program": "dft", "energy_above_hull_meV_per_atom": 0, "magnetic_order": "none"}, "notes_on_the_results": {"notes": ["The static permittivity is too unsure to count as a result. A vibration at Γ is imaginary, at 37i cm⁻¹, so in r²SCAN the crystal would distort, unless zero-point motion or heat holds it. The ions' response holds only at a minimum. Moving the atoms along the vibration at 37i cm⁻¹ would lower the space group to Pna2_1. From the electrons and the real vibrations alone, the static permittivity would be 22.9 along a, 24.7 along b and 17.5 along c, with a mean of 21.7. That leaves out a polar vibration that came out imaginary or at zero, so a real crystal's value may be far higher for a field along that vibration's dipole.", "The lowest optical vibration's kinetic energy is 77% Nb and 11% La, and the highest one's 87% O and 12% Nb.", "The structure's symmetry forbids piezoelectricity."]}, "run_times": {"this_property": ["r²SCAN DFPT Γ-point phonons, permittivity and Born charges with their ground state (48 atoms, 20 k-points, further k-points of its own for the field's response): 6.8 min on 16 vCPUs (AMD EPYC).", "r²SCAN DFPT Γ-point phonons with their ground state (48 atoms, 72 k-points): 26 min on 16 vCPUs (AMD EPYC).", "Together these used 8.7 vCPU-hours."]}}